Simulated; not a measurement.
{"formula": "Ca2Ag4In3", "space_group": "Cmce", "property": "electric field gradients and quadrupole couplings", "method": {"name": "r²SCAN", "program": "dft", "known_error": "In our tests on 74 crystals, 83 quadrupole couplings of various elements lay typically 10% from the measured ones, and within 25% four times in five, though small ones can be far off."}, "notes": ["The gradients are for atoms at rest. Vzz is the tensor's principal value of largest size. A coupling is the size of eQVzz/h, for the isotope's tabulated quadrupole moment Q (Stone, IAEA, INDC(NDS)-0833, 2021). A site's number counts its element's sites in the structure's order.", "Spin–orbit coupling is left out, which can move the gradients at and beside In. In our tests it moved some heavy elements' by next to nothing, and Bi's in Bi₂Se₃ by over half."], "caution": "Some of these results are doubtful; see the notes after them.", "values": {"sites": {"Ca": {"Vzz_1e21_V_per_m2": 1.35, "asymmetry": 0.05, "isotope": "43Ca", "quadrupole_coupling_size_MHz": 1.33, "highest_NQR_line_MHz": 0.284}, "Ag1": {"Vzz_1e21_V_per_m2": 8.37, "asymmetry": 0.2}, "Ag2": {"Vzz_1e21_V_per_m2": -1.75, "asymmetry": 0.63}, "In1": {"Vzz_1e21_V_per_m2": 2.83, "asymmetry": 0.53, "Vzz_axis": "at 66° to its shortest bond (to Ag)", "isotope": "115In", "quadrupole_coupling_size_MHz": 52.9, "highest_NQR_line_MHz": 8.62}, "In2": {"Vzz_1e21_V_per_m2": -6.88, "asymmetry": 0.68, "Vzz_axis": "along b (towards a neighbouring Ag)", "isotope": "115In", "quadrupole_coupling_size_MHz": 128, "highest_NQR_line_MHz": 20.6}}}, "structure": {"cell": {"a": 6.078, "b": 17.296, "c": 7.859}, "sites": [["Ca", "8f", 0, 0.0977, 0.3969], ["Ag", "8e", 0.25, 0.4254, 0.25], ["Ag", "8f", 0, 0.164, 0.012], ["In", "4a", 0, 0, 0], ["In", "8e", 0.25, 0.2582, 0.25]], "relaxed_in": "r²SCAN", "starting_structure": "a calculated one from the Alexandria database"}, "ground_state": {"method": "r²SCAN", "program": "dft", "energy_above_hull_meV_per_atom": 45, "magnetic_order": "none"}, "notes_on_the_results": {"notes": ["At In1, a coarser mesh of k-points changes the gradient by 10%.", "By Löwdin's projections, In1's p orbital along the axis of Vzz holds 0.98 electrons, and the two across it 0.99 each on average; In2's p orbital along the axis of Vzz holds 0.96 electrons, and the two across it 0.76 each on average. These counts move charge from anions to cations, so they compare only between sites with like neighbours, and to about 0.03 electron. In our tests an imbalance of under 0.2 electron followed the gradient poorly.", "At Ca, Ag1 and Ag2, a coarser mesh of k-points may change the gradient by up to a quarter, or by 0.04 × 10²¹ V/m² where it is small."]}, "run_times": {"this_property": ["r²SCAN single point with electric field gradients, 2 runs (18 atoms): 26 s (216 k-points) and 34 s (480 k-points) on 16 vCPUs (Intel Xeon).", "r²SCAN single point (18 atoms, 216 k-points): 23 s on 16 vCPUs (AMD EPYC).", "Together these used 22 vCPU-minutes."]}}